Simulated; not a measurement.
{"formula": "C2H4K2N8O2", "space_group": "P2_1/c", "property": "lattice thermal conductivity", "of": {"temperature_K": 300}, "method": {"name": "the phonons' Boltzmann equation with three-phonon, four-phonon and isotope scattering, and wave-like tunnelling between branches, on forces from r²SCAN+rVV10", "program": "The DFT code, phono3py 4.13 and FourPhonon 1.3, with our own scripts for the force constants", "known_error": "In our tests near 300 K, some in PBEsol, crystals that were too anharmonic for this method or had imaginary modes came out at 0.3 to 4 times the measured value."}, "notes": ["The crystal is taken as perfectly ordered, and any mixing of its elements on one kind of site, as in a solid solution, would usually lower the conductivity, and greatly if their masses differ widely.", "An element's sites are numbered in the order in which the structure lists them.", "Wavevectors q are in the reciprocal axes of the conventional cell.", "The remaining notes are on the crystal's structure and ground state.", "The gap in r²SCAN+rVV10 is typically 20 to 30% too narrow, by our tests."], "caution": "Some of these results are doubtful; see the notes after them.", "structure": {"cell": {"a": 3.773, "b": 11.276, "c": 9.631, "beta": 92.49}, "sites": [["K", "4e", 0.2409, 0.0961, 0.1674], ["C", "4e", 0.0831, 0.5574, 0.9948], ["O", "4e", 0.2755, 0.0802, 0.8749], ["N", "4e", 0.1129, 0.6171, 0.8758], ["N", "4e", 0.2267, 0.6176, 0.1031], ["N", "4e", 0.2798, 0.7175, 0.9124], ["N", "4e", 0.3458, 0.7174, 0.0474], ["H", "4e", 0.1391, 0.0989, 0.7881], ["H", "4e", 0.4229, 0.1515, 0.8904]], "relaxed_in": "r²SCAN+rVV10", "starting_structure": "a calculated one from the Materials Cloud three-dimensional crystals database, as copied in the data set Massive Atomic Diversity"}, "values": {"conductivity_W_per_m_K": null}, "ground_state": {"method": "r²SCAN+rVV10", "program": "dft", "energy_above_hull_meV_per_atom": 174, "magnetic_order": "none"}, "notes_on_the_results": {"notes": ["The conductivity isn't settled, since the calculation gives its phonons a mean width of 13.8% of their frequencies, which is too wide for the method, whose limit is 8%. That width may be the method's error, since the crystal has stiff bonds, with phonons up to 3373 cm⁻¹, and where such bonds swing, as in a molecular ion, this method can overstate four-phonon scattering. Without four-phonon scattering, whose calculated rates are unsure once they are so high, the mean width would be 3.1%. The fitted force constants give no imaginary phonon.", "The solution itself came to 0.97 W/(m K), as a mean over directions. That and the figures below may be far off, and count as no values. In our tests, crystals that were too anharmonic mostly came out at 0.4 to 0.9 times their measured conductivities, but CuI at 4 times. The force constants were fitted to the forces in 70 randomly displaced supercells, with Born charges found by perturbation theory with r²SCAN.", "By direction, the solution came to 0.86 W/(m K) along a, 1.08 along b and 0.96 along c, and its principal values are 0.70, 1.08 and 1.14. The lowest lies 37° from a.", "The heat capacity is 1.85 MJ/(m³ K). In displacements as large as classical thermal motion's, the cubic forces are 12% of the harmonic ones. The strongest bonds set that figure, which says little of a loosely held atom. Over all the modes, most of which carry little heat, the phonons' widths are on average 13.8% of their frequencies, and would be 3.1% without four-phonon scattering. Four-phonon collisions make 40% of the scattering of those that carry the heat.", "Half of the heat is carried by phonons below 39 cm⁻¹, and nine tenths below 95, in a spectrum that reaches 3373 and whose widest gap runs from 1729 to 3298. Half is carried by free paths of over 5.0 nm, in modes that hold 0.84% of the heat capacity. Half is carried by phonons that are faster than 2.2 km/s, and half by those that live longer than 2.3 ps. These medians follow whichever modes still carry the heat, so more scattering can raise them.", "By frequency, in steps of 20 cm⁻¹ from zero, the shares of the heat are 7, 45, 21, 12, 6, 3 and 2%, with 4% above 140. By branch, counted from the lowest at each wavevector, the first 6 carry 34, 20, 20, 5, 3 and 2%, and the other 102 together 16%.", "These are the 8 modes with the largest shares of the heat on this mesh of 165 wavevectors, each with its number of equivalent wavevectors, its frequency, speed and lifetime, and their joint share: branch 3 at q = (1/11, 0, 0), ×2, 31 cm⁻¹, 3.8 km/s, 8.4 ps, 6.5%; branch 1 at q = (1/11, 1/3, 0), ×4, 25 cm⁻¹, 2.6 km/s, 5.5 ps, 3.8%; branch 1 at q = (1/11, 0, 0), ×2, 16 cm⁻¹, 2.4 km/s, 13 ps, 3.7%; branch 1 at q = (0, 0, 1/5), ×2, 14 cm⁻¹, 2.0 km/s, 21 ps, 3.5%; branch 3 at q = (0, 0, 1/5), ×2, 36 cm⁻¹, 5.0 km/s, 3.3 ps, 3.5%; branch 1 at q = (0, 1/3, 0), ×2, 21 cm⁻¹, 2.2 km/s, 7.9 ps, 2.8%; branch 2 at q = (1/11, 1/3, 0), ×4, 27 cm⁻¹, 2.3 km/s, 4.1 ps, 2.3%; branch 2 at q = (1/11, 0, 0), ×2, 26 cm⁻¹, 3.1 km/s, 4.0 ps, 2.1%. The modes nearest Γ also stand for the longer waves that the mesh misses, so their shares, and those of the lowest frequencies, depend on the mesh. The four-phonon rates are sampled at random, so the lifetime and share of a mode that is scattered mostly that way can be far off.", "It would be 44% higher without four-phonon scattering, the same with one isotope of each element, and the same by relaxation times. Tunnelling between modes gives 58% of it, or 0.57 W/(m K), which is left out of the shares of the heat above. Our own correction for the longest sound waves, which phono3py's mesh samples poorly, gives 7% of the conductivity. In grains of 100 nm, whose walls scatter every phonon, it is 0.93 W/(m K), or 96% as much. That includes 0.57 W/(m K) of tunnelling, which was calculated again with the walls' scattering added to the modes' widths. Of the heat in those grains, tunnelling aside, half is carried below 42 cm⁻¹ and nine tenths below 100, and the lowest three branches carry 71%. With tunnelling, the conductivity within such a grain is 0.81 W/(m K) along a, 1.05 along b and 0.92 along c. Tunnelling isn't calculated again for the mean values without four-phonon scattering and with one isotope of each element, but is held at 0.57 W/(m K).", "By the fitted force constants, the lowest optical mode at Γ is 59 cm⁻¹, moving the atoms mostly along a, with 51% of its kinetic energy on N (24% on N1 and 16% on N3) and 37% on K; and the lowest mode of the waves that double the cell, at q = (0, 0, 1/2), is 30 cm⁻¹, with 43% of its kinetic energy on N (13% on N1 and 11% on N2), 34% on K and 14% on O. Under 40 cm⁻¹ the fit can be off by tens of cm⁻¹, and can hide a weak instability. A mode can be low because its atoms are heavy, so these shares needn't show which atom is held most loosely.", "At 300 K its phonons are strongly damped. Heat then also shifts their frequencies, which is left out, and can change the value by a third or more. The widths and the four-phonon share may be too high, and the conductivity too low, since the crystal has stiff bonds, with phonons up to 3373 cm⁻¹, and where such bonds swing, as in a molecular ion, this method can overstate four-phonon scattering. Hydrogen's zero-point motion is large, and its effect on the force constants is left out. In our test, r²SCAN gave LiH 1.5 times its measured conductivity, and NaH 3 times a pressed pellet's.", "In its harmonic spectrum, by frozen waves, a mode at Γ or on the zone's boundary is too soft, beside the calculation's noise, to be sure of its frequency or that it's real."]}, "run_times": {"this_property": ["Drawing of randomly displaced supercells: 3 s on 4 vCPUs (AMD EPYC).", "r²SCAN+rVV10 single point, 74 runs: from 7 s (108 atoms, 4 k-points) to 42 s (180 atoms, 2×2×2 k-mesh) on 16 vCPUs, summing to 19 min.", "r²SCAN DFPT permittivity and Born charges with their ground state (36 atoms, 24 k-points, further k-points of its own for the field's response): 17 s on 16 vCPUs (Intel Xeon).", "phono3py and FourPhonon, phonon Boltzmann transport with three-phonon scattering and randomly sampled four-phonon processes, after a fit of force constants to given forces (36 atoms, 165 three-phonon q-points): 7.1 min on 16 vCPUs (AMD EPYC).", "Together these used 7.1 vCPU-hours."]}}